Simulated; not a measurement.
{"formula": "CaCo4O8", "space_group": "C2/m", "property": "relaxed structure and formation energy", "method": {"name": "r²SCAN+U (U = 2.3 eV on Co)", "program": "dft", "known_error": "On oxides and halides with a U in our tests, it missed measured formation enthalpies by 0.03 eV per atom and volumes by 1% on average. Its competing phases and elements may have used any of our builds. Put on one zero, their energies agreed within 0.13 meV per atom in nine of ten, but about one magnetic run in fifty ended in another state."}, "notes": ["A learned potential took the relaxation's first steps, and DFT finished it. No distortion of lower symmetry was looked for, except any that an order of spins or orbitals brings, so the crystal may be unstable against one.", "The hull is built from a list of measured and predicted phases of these elements, in the same method. Most of those were relaxed by a learned potential and then loosely by DFT, which in a few left the potential's cell as it was.", "The energies of the metals with a U, and of O₂, F₂ and Cl₂, each have a shift that is fitted to measured formation enthalpies.", "A label such as Co1 counts that element's sites, in the structure's order.", "The formation energy is relative to fcc Ca, Co's fitted energy and O₂'s fitted energy.", "The relaxed crystal is itself among the listed phases, one from the Materials Project.", "In our tests on oxides, the gap in r²SCAN with a U missed measured ones by 0.5 eV on average, and was about as often too wide as too narrow.", "r²SCAN+U can choose the wrong magnetic order, or give one to a crystal that really has none."], "caution": "Some of these results are doubtful; see the notes after them.", "values": {"formation_energy_eV_per_atom": -1.404, "energy_above_hull_meV_per_atom": 79, "band_gap_eV": 0.65, "gap_is_direct": false, "least_direct_gap_eV": 0.83, "density_g_per_cm3": 5.63, "volume_Å3_per_atom": 9.15, "magnetic_order": "antiferromagnetic", "kind_of_order_is_decided_in_this_method": true, "net_moment_μB_per_formula_unit": 0.0, "dimensions_of_bonding": 3, "is_polar": false, "nearest_neighbours_Å": {"Co–O": 1.77, "Ca–O": 2.53}, "neighbours": {"Ca": "10 O (2 at 2.53, 4 at 2.60 and 4 at 2.68 Å)", "Co1 and Co2": "6 O at 1.77 to 1.93 Å [CoO₆ octahedron, angles 81 to 102°]", "O1": "3 Co (1 at 1.84 and 2 at 1.87 Å) and 1 Ca at 2.53 Å", "O2 and O3": "3 Co at 1.88 to 1.93 Å and 2 Ca at 2.60 to 2.68 Å", "O4": "3 Co (1 at 1.77 and 2 at 1.84 Å)"}, "shortest_distances_of_other_pairs_Å": {"Co–Co": 2.79, "Ca–Ca": 2.87, "Ca–Co": 3.24}, "lowest_mixture_of_other_formulas": [{"formula": "CaCo3O6", "space_group": "C2", "share_of_atoms": 0.769, "formation_energy_eV_per_atom": -1.622, "structure_is_from": "our own calculations"}, {"formula": "Co3O4", "space_group": "Fd-3m", "share_of_atoms": 0.179, "formation_energy_eV_per_atom": -1.309, "structure_is_from": "the Materials Project"}, {"formula": "O2", "share_of_atoms": 0.051}], "energy_above_that_mixture_meV_per_atom": 79}, "structure": {"cell": {"a": 12.432, "b": 2.866, "c": 8.7, "beta": 129.83}, "sites": [["Ca", "2a", 0, 0, 0], ["Co", "4i", 0.1407, 0, 0.4677], ["Co", "4i", 0.3355, 0, 0.1786], ["O", "4i", 0.0456, 0, 0.7556], ["O", "4i", 0.299, 0, 0.9327], ["O", "4i", 0.3407, 0, 0.6614], ["O", "4i", 0.3701, 0, 0.4097]], "relaxed_in": "r²SCAN+U (U = 2.3 eV on Co)", "before_relaxation": {"source": "a calculated one from the Alexandria database", "space_group": "C2/m", "cell": {"a": 12.736, "b": 2.909, "c": 8.802, "beta": 131.04}, "sites": [["Ca", "2a", 0, 0, 0], ["Co", "4i", 0.1427, 0, 0.4693], ["Co", "4i", 0.3364, 0, 0.1816], ["O", "4i", 0.046, 0, 0.7521], ["O", "4i", 0.2979, 0, 0.9334], ["O", "4i", 0.3442, 0, 0.6658], ["O", "4i", 0.3643, 0, 0.4067]]}}, "notes_on_the_results": {"notes": ["Through its 10 O, Ca shares faces with 2 Ca and 2 Co, edges with 6 Co, and corners with 12 Co. Through its 6 O, Co1 shares a face with 1 Ca, edges with 4 Co, and corners with 4 Ca and 4 Co (Co–O–Co 123 to 127°). Through its 6 O, Co2 shares edges with 3 Ca and 4 Co, and corners with 2 Ca and 4 Co (Co–O–Co 123 to 127°).", "Another structure of this formula, one from the Materials Project in space group C2/m too but 25% larger in volume, lies 41 meV per atom below the crystal. That structure has a formation energy of −1.445 eV per atom and 11.5 Å³ per atom, and is listed with 13 atoms in its primitive cell. On its own mesh of k-points, that structure's gap is 1.4 eV in r²SCAN+U (a full calculation may find another magnetic order, and a gap that differs by about 1 eV).", "Occupations of the d shells' natural orbitals, out of 1 for each spin, with U = 2.3 eV on Co: Co1, majority 0.99 × 2, 0.98, 0.38, 0.36 and minority 0.99, 0.92, 0.90, 0.38, 0.35; Co2, majority 0.99 × 3, 0.42, 0.41 and minority 0.99 × 2, 0.67, 0.40, 0.36.", "The electrons with a U may settle in several states, and this is the lowest that a search found in this cell.", "The band gap is indirect, from the zone-boundary point k = (1, 0, 0) to Γ. The least direct gap lies at a point near k = (0.55, 0, 0.15). Here k is in the reciprocal axes of the conventional cell."]}, "run_times": {"relaxation_and_ground_state": ["The learned potential PET-OMat, first guess at the structure, which DFT may not use (13 atoms): 10 s on 4 vCPUs (AMD EPYC).", "r²SCAN+U single point, 16 runs (13 atoms): from 10 s (96 k-points, light settings) to 61 s (160 k-points, spin-polarised, light settings) on 4 vCPUs (Intel Xeon), summing to 7.9 min.", "r²SCAN+U single point, 15 runs (spin-polarised): from 8 s (26 atoms, 48 k-points, light settings) to 34 s (26 atoms, 96 k-points, light settings) on 16 vCPUs, summing to 4.8 min.", "r²SCAN+U search for the lowest filling of the orbitals, 3 runs (13 atoms, 24 k-points, spin-polarised, light settings): 30 s to 6.1 min each on 4 vCPUs (Intel Xeon), summing to 12 min.", "r²SCAN+U relaxation, 5 runs (13 atoms): from 15 s (160 k-points, 7 steps) to 79 s (288 k-points, spin-polarised, 18 steps) on 16 vCPUs (Intel Xeon), summing to 3.4 min.", "r²SCAN+U single point with band energies, 3 runs (13 atoms, 324 k-points, spin-polarised): from 15 s (bands at 15 k-points) to 60 s (bands at 309 k-points) on 16 vCPUs, summing to 1.7 min.", "Together these used 4.0 vCPU-hours."]}}